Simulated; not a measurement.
{"formula": "Be5Te3Se2", "space_group": "I-4m2", "property": "surface energy and band edges", "of": {"face": "(0 0 1)", "termination": "half a plane of Be, with Se at 1.23 Å, Be at 2.45 Å and Te at 3.91 Å beneath it as cut"}, "method": {"name": "r²SCAN on a slab, with HSE06 for the band edges that are marked so", "program": "dft", "known_error": "In our tests on ten faces, ionisation energies were on average 0.4 eV off in HSE06 and 0.8 in r²SCAN, and up to 1.1 and 1.7 too low (MgO), and seven faces' affinities 0.3 and 0.4 eV off on average, and up to 0.9 and 1.2; the surface energy is untested."}, "notes": ["The band edges are the crystal's own, and leave out the face's states in the gap.", "The cut leaves half of one plane on each side, and a face that ends in a whole plane can have very different values.", "The cut breaks 13.3 Be–Se (2.29 Å) bonds per nm², for the two new faces together.", "The slab is bare and stoichiometric. A learned potential (PET-OMat) chose its cut and starting positions, from which r²SCAN relaxed it, with its middle held. A reconstruction may have been missed.", "The remaining notes are on the crystal's structure and ground state.", "The gap in r²SCAN is typically 20 to 30% too narrow, by our tests.", "With spin–orbit coupling a gap in r²SCAN is usually too narrow, so it needn't be nearer the real one than the gap without."], "caution": "Some of these results are doubtful; see the notes after them.", "values": {"surface_energy_J_per_m2": 0.75, "ionisation_energy_eV": 5.39, "electron_affinity_eV": 3.06, "ionisation_energy_hse06_eV": 5.64, "electron_affinity_hse06_eV": 2.98, "gap_at_face_eV": 2.16, "empty_surface_states_below_conduction_bottom_eV": 0.17, "tensile_surface_stress_averaged_over_directions_N_per_m": -0.9, "outer_atoms_move_out_from_slab_middle_A": {"Be": -1.13}}, "structure": {"cell": {"a": 3.871, "c": 27.197}, "sites": [["Be", "2a", 0, 0, 0], ["Be", "4e", 0, 0, 0.1968], ["Be", "4e", 0, 0, 0.4098], ["Te", "2c", 0, 0.5, 0.25], ["Te", "4f", 0, 0.5, 0.6437], ["Se", "4f", 0, 0.5, 0.0451]], "relaxed_in": "r²SCAN", "starting_structure": "a calculated one, made by putting other elements into a structure from the Materials Project or the Crystallography Open Database and relaxing it with the learned potential PET-OMat", "slab": {"atoms": 40, "thickness_A": 27.2, "surface_cell": {"a": 5.47, "b": 5.47, "gamma": 90.0}}}, "ground_state": {"method": "r²SCAN", "program": "dft", "energy_above_hull_meV_per_atom": 34, "magnetic_order": "none"}, "notes_on_the_results": {"notes": ["Relaxing moves Be atoms by up to 1.1 Å, so the values are of a face that has rearranged, and may no longer end as it was cut.", "The values leave out spin–orbit coupling, which takes the crystal's gap from 2.33 to 2.06 eV, and can move both band edges."]}, "run_times": {"this_property": ["The learned potential PET-OMat, first guess at the structure, which DFT may not use (10 atoms): 9 s on 4 vCPUs (Intel Xeon).", "The learned potential PET-OMat, screening and relaxations of candidate slabs, 4 runs (at most 128 atoms): from 24 s (1 face) to 4.5 min (14 faces) on 16 vCPUs, summing to 6.8 min.", "r²SCAN relaxation in a fixed cell, 5 runs (cell with vacuum): from 13 s (40 atoms, 9 k-points, 2 steps) to 52 s (90 atoms, 5 k-points, 5 steps) on 16 vCPUs (AMD EPYC), summing to 3.0 min.", "r²SCAN relaxation in a fixed cell (20 atoms, 9 k-points, cell with vacuum, 6 steps): 36 s on 4 vCPUs (AMD EPYC).", "r²SCAN single point, 12 runs: from 15 s (40 atoms, 16 k-points, cell with vacuum) to 1.9 min (50 atoms, 56 k-points, cell with vacuum) on 16 vCPUs (AMD EPYC), summing to 8.5 min.", "r²SCAN single point, 6 runs: from 15 s (10 atoms, 104 k-points) to 30 s (20 atoms, 16 k-points, cell with vacuum) on 4 vCPUs (AMD EPYC), summing to 1.9 min.", "r²SCAN single point with band energies, 3 runs (cell with vacuum): from 46 s (40 atoms, 16 k-points, bands at 28 k-points) to 2.5 min (90 atoms, 8 k-points, bands at 13 k-points) on 16 vCPUs (AMD EPYC), summing to 5.6 min.", "r²SCAN single point with band energies (10 atoms, 49 k-points, bands at 1 k-point): 7 s on 4 vCPUs (AMD EPYC).", "HSE06 single point with band energies (10 atoms, 49 k-points, bands at 3 k-points): 12 s on 16 vCPUs (AMD EPYC).", "HSE06 single point, 3 runs (cell with vacuum): from 25 s (20 atoms, 9 k-points) to 3.2 min (60 atoms, 4 k-points) on 16 vCPUs (AMD EPYC), summing to 5.7 min.", "Together these used 8.1 vCPU-hours.", "These runs were for 5 cuts of its faces together."]}}